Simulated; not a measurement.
{"formula": "ZnNbF6", "space_group": "P312", "property": "Bader charges", "method": {"name": "r²SCAN, with Bader's analysis of the density", "program": "our DFT code", "known_error": "In our tests on over 100 crystals, our DFT code's and VASP's mean charges of an element differed by 0.01 e in the median, and by about 0.3 e at most, in perchlorates, where our DFT code's match a calculation with all the electrons."}, "notes": ["A Bader charge is not an oxidation state: in a salt it's usually smaller, and in an alloy it also counts how the atoms share the space.", "Our own script averages the atoms' charges, and gives any maximum of the density on a bond between two like atoms of a non-metal or metalloid to those atoms.", "The remaining notes are on the crystal's structure and ground state.", "r²SCAN can choose the wrong magnetic order, or give one to a crystal that really has none."], "caution": "The crystal's structure or ground state is in some doubt; see the notes after the results.", "structure": {"cell": {"a": 4.984, "c": 4.822}, "sites": [["Zn", "1a", 0, 0, 0], ["Nb", "1d", "1/3", "2/3", 0.5], ["F", "6l", 0.027, 0.3389, 0.2513]], "relaxed_in": "r²SCAN", "starting_structure": "a calculated one from the Alexandria database"}, "values": {"mean_charges_e": {"Zn": 1.56, "Nb": 2.75, "F": -0.72}, "mean_basin_volumes_Å3": {"Zn": 8.6, "Nb": 10.4, "F": 14.1}}, "ground_state": {"method": "r²SCAN", "program": "our DFT code", "energy_above_hull_meV_per_atom": 29, "magnetic_order": "antiferromagnetic", "kind_of_order_is_decided_in_this_method": false}, "notes_on_the_results": {"notes": ["The remaining notes are on the crystal's structure and ground state.", "The magnetic order is undecided, since the lowest states are too close to rank with confidence.", "The gap depends on the order: in r²SCAN and on the same k-points, another state, with a net moment of 1.0 μB per formula unit, has a gap that is 0.17 eV narrower.", "In its magnetic order, a distortion strains the crystal by up to 3.0% and shifts atoms by up to 0.07 Å, which is averaged out in the structure that is given.", "Without a U, the gap in r²SCAN of a compound with moments on an open d shell can be several times too narrow."]}, "run_times": {"this_property": ["Our DFT code, r²SCAN single point with Bader charges (32 atoms, 128 k-points, spin-polarised): 2.8 min on 16 vCPUs (Intel Xeon)."]}}